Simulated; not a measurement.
{"formula": "HgSb4S8", "space_group": "C2/c", "property": "relaxed structure and ground state", "method": {"name": "MS2", "program": "VASP 6.6.1", "in_general": "The crystal is relaxed with density functional theory in VASP, a plane-wave PAW code, using MS2, a meta-GGA functional, with spin. DFT starts from a learned potential's guess (PET-MAD or PET-OMat) where that lies near the starting structure, and from the starting structure too where the guess goes far. A few collinear magnetic orders are tried wherever a moment survives, and the relaxation keeps the starting symmetry unless such an order lowers it. All this is at 0 K, for perfectly ordered crystals, without zero-point energy, spin–orbit coupling, a Hubbard U or long-range dispersion forces. VASP gives the energies, forces and stresses, and our own optimiser moves the atoms and the cell, with the stress corrected for the finite cutoff. In our tests, runs on one structure settled in states up to 0.17 eV per atom apart, and volumes were up to 8% too small."}, "values": {"volume_Å3_per_atom": 24.45, "density_g_per_cm3": 4.93, "formation_energy_eV_per_atom": -0.254, "band_gap_eV": 1.4, "least_direct_gap_eV": 1.52, "magnetic_order": "none"}, "structure": {"cell": {"a": 21.895, "b": 3.938, "c": 30.376, "beta": 103.8}, "sites": [["Hg", "4a", 0, 0, 0], ["Hg", "4e", 0, 0.5041, 0.25], ["Sb", "8f", 0.0741, 0.0221, 0.8689], ["Sb", "8f", 0.0746, 0.4858, 0.1196], ["Sb", "8f", 0.2153, 0.4661, 0.0431], ["Sb", "8f", 0.2134, 0.0558, 0.7919], ["S", "8f", 0.0383, 0.0021, 0.672], ["S", "8f", 0.0378, 0.4984, 0.4213], ["S", "8f", 0.0916, -0.0033, 0.5594], ["S", "8f", 0.0918, 0.5001, 0.309], ["S", "8f", 0.1832, 0.4783, 0.2285], ["S", "8f", 0.183, 0.0069, 0.9795], ["S", "8f", 0.2238, 0.0144, 0.6486], ["S", "8f", 0.221, 0.4922, 0.8983]], "relaxed_in": "MS2", "starting_structure": "a measured one from the Crystallography Open Database", "before_relaxation": {"space_group": "C2/c", "cell": {"a": 21.426, "b": 3.995, "c": 30.154, "beta": 104.26}, "sites": [["Hg", "4a", 0, 0, 0], ["Hg", "4e", 0, 0.4966, 0.25], ["Sb", "8f", 0.0747, 0.062, 0.8695], ["Sb", "8f", 0.0751, 0.4411, 0.1194], ["Sb", "8f", 0.2133, 0.435, 0.0423], ["Sb", "8f", 0.2137, 0.1015, 0.7917], ["S", "8f", 0.0394, 0.0128, 0.6727], ["S", "8f", 0.0387, 0.4879, 0.4226], ["S", "8f", 0.0936, 0.0013, 0.5595], ["S", "8f", 0.0937, 0.4915, 0.3101], ["S", "8f", 0.1814, 0.4673, 0.2278], ["S", "8f", 0.1817, 0.0138, 0.978], ["S", "8f", 0.2224, 0.0226, 0.6487], ["S", "8f", 0.2219, 0.4866, 0.8986]]}}, "measured": ["Measured at an unlisted temperature: a = 21.426 Å, b = 3.995 Å, c = 30.154 Å and β = 104.26° (Borisov et al., Crystallography Reports 55, 224, 2010; COD 9017849). The relaxed volume is 1.7% larger. In the measured cell, the relaxed fractional coordinates put every atom within 0.19 Å of its measured place."], "notes_on_the_results": {"notes": ["Relaxed HgSb₄S₈: space group C2/c, 52 atoms in the primitive cell, 24.45 Å³ per atom, 4.93 g/cm³", "Neighbours: Hg1 and Hg2 have 2 S at 2.35 to 2.36 Å (179 to 180° apart) [4 more S at 3.32 to 3.35 Å]. Sb1, Sb2 and Sb3 have 5 S at 2.48 to 2.91 Å [more S from 3.40 Å]. Sb4 has 6 S (5 at 2.49 to 2.92 and 1 at 3.33 Å) [2 more S at 3.58 to 3.63 Å]. S1, S2, S5 and S6 have 3 Sb at 2.48 to 2.85 Å. S3 has 1 Hg at 2.36 Å and 2 Sb at 2.72 and 2.82 Å. S4 has 1 Hg at 2.35 Å and 3 Sb (1 at 2.71, 1 at 2.83 and 1 at 3.33 Å). S7 and S8 have 1 S at 2.08 Å and 2 Sb at 2.68 to 2.92 Å. The shortest Sb–Sb distance is 3.74 Å and Hg–Hg 3.94 Å.", "The strongest bonds, judged by their lengths, form layers, and the shortest contact between those is Sb–S at 3.33 Å.", "DFT ends in this structure both from the starting structure and from a learned potential's guess.", "Formation energy: −0.254 eV per atom, from solid Hg (space group R-3m), rhombohedral Sb (space group R-3m) and orthorhombic S₈ (space group Fddd).", "Magnetism: no moments survive from a start with parallel spins.", "Band gap (MS2): 1.40 eV, indirect, from a point near k = (0.13, 0.22, 0.04) to a point near k = (0.42, 0, −0.37). The least direct gap is 1.52 eV, at a point near k = (0.11, 0, −0.06). Here k is in the reciprocal axes of the conventional cell."]}, "run_times": {"this_calculation": ["The learned potential PET-MAD, first guess at the structure, which DFT may not use (52 atoms): 16 s on 4 vCPUs (Intel Xeon).", "VASP, MS2 single point, 2 runs (52 atoms, 12 k-points, spin-polarised, light settings): 38 to 42 min each on 16 vCPUs (AMD EPYC).", "The learned potential PET-OMat, finite-difference Hessian to precondition DFT's relaxation, 3 runs (52 atoms): 11 to 16 s each on 4 vCPUs, summing to 43 s.", "VASP, MS2 relaxation, 3 runs (52 atoms): from 79 min (12 k-points, 10 steps) to 92 min (20 k-points, 4 steps) on 32 vCPUs, summing to 4.3 h.", "VASP, MS2 single point with band energies (52 atoms, 12 k-points, bands at 178 k-points): 6.2 h on 32 vCPUs (AMD EPYC).", "Together these used 358 vCPU-hours."]}}